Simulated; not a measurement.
{"formula": "SnTa3S6", "space_group": "P6_3/mcm", "property": "electron–phonon coupling and superconductivity", "method": {"name": "Harmonic phonons and their coupling to the electrons by linear response in r²SCAN, without spin–orbit coupling, and then the isotropic Eliashberg equations, with an assumed μ* of 0.13, the conventional value (arXiv:cond-mat/9604124), which we take at the phonons' root mean square energy", "program": "dft", "known_error": "In our tests on 39 superconductors it gave 0.3 to 5.5 times the measured transition temperature, and typically 1.3 times, on 20 its λ was typically 1.5 times the value inferred from experiment, and a few metals that hardly superconduct, or don't, got transitions of up to 12 K."}, "notes": ["The mesh of phonons stands for a supercell 12 Å wide. The electrons' smearing of 0.4 eV, with which the phonons were calculated, can hide a weak charge-density wave. For the sums over the Fermi surface, the phonons and their coupling were interpolated onto a much denser mesh.", "Spin–orbit coupling is left out, which may matter with Ta.", "A transition temperature of zero means that none was found down to 0.1 K.", "Our own script gets the gap at 0 K, which is Δ and not 2Δ, from the isotropic transition by Mitrović's fit, the coherence length from that gap, and the penetration depth from λ and the plasma energy, as means over directions for a crystal without defects."], "caution": "Some of these results are doubtful; see the notes after them.", "structure": {"cell": {"a": 5.791, "c": 14.584}, "sites": [["Sn", "2b", 0, 0, 0], ["Ta", "2a", 0, 0, 0.25], ["Ta", "4c", "1/3", "2/3", 0.25], ["S", "12k", 0.3351, 0, 0.1436]], "relaxed_in": "r²SCAN", "starting_structure": "a calculated one from the Materials Project"}, "values": {"electron_phonon_coupling_lambda": 0.38, "lambda_by_the_element_that_moves": {"Sn": 0.05, "Ta": 0.24, "S": 0.09}, "three_lowest_branches_share_of_lambda_percent": 3, "most_strongly_coupled_share_of_the_zone_that_gives_half_of_lambda_percent": 27, "superconducting_temperature_K": 0.18, "superconducting_temperature_at_other_mu_star_K": {"0.10": 0.49, "0.16": 0}, "superconducting_temperature_anisotropic_K": 0.19, "superconducting_temperature_by_mcmillans_formula_K": 0.21, "superconducting_temperature_by_allen_and_dynes_formula_K": 0.21, "superconducting_gap_meV": 0.028, "london_penetration_depth_nm": 98, "coherence_length_nm": 2300, "sommerfeld_coefficient_with_phonon_enhancement_mJ_per_K2_per_mol_of_formula_units": 8.1, "states_of_both_spins_at_fermi_level_per_eV_per_atom": 0.25, "plasma_energy_eV": 2.4, "root_mean_square_fermi_speed_1e6_m_per_s": 0.43, "coupling_weighted_logarithmic_mean_phonon_energy_meV": 16, "coupling_weighted_root_mean_square_phonon_energy_meV": 21, "lambda_times_mean_square_phonon_energy_meV2": 160, "phonon_energy_below_which_half_of_lambda_lies_meV": 14, "highest_phonon_energy_meV": 47}, "ground_state": {"method": "r²SCAN", "program": "dft", "energy_above_hull_meV_per_atom": 0, "magnetic_order": "none"}, "notes_on_the_results": {"notes": ["The anisotropic transition temperature is from equations that let the gap vary over the Fermi surface, and follow the density of states away from the Fermi level. At a quarter of that temperature, the middle 90% of the states at the Fermi level have gaps of 0.025 to 0.033 meV, a spread of 28% of their mean. With a transition under 1 K, that spread is unsure, and isn't among the values.", "With an eighth of the points on the mesh for the Fermi surface, λ comes out within 1%, and the transition within 0.1 K. The full mesh's density of states is within 3% of the converged one. The phonons' own mesh wasn't refined. At q = (0, 0, 0.5) and q = (0.5, 0, 0.5) in the reciprocal axes of the cell that is given, where a distortion would double the primitive cell, the phonons are merely interpolated, so an instability there could be missed."]}, "run_times": {"this_property": ["r²SCAN single point (20 atoms, 32 k-points): 12 s on 4 vCPUs (AMD EPYC).", "r²SCAN single point (20 atoms, 324 k-points): 13 s on 16 vCPUs (AMD EPYC).", "r²SCAN relaxation (20 atoms, 147 k-points, 2 steps): 8 s on 16 vCPUs (AMD EPYC).", "r²SCAN DFPT electron–phonon coupling with its ground state, Boltzmann resistivity and Eliashberg equations (20 atoms, 108 k-points, 4-point q-mesh, 2,048-point fine k- and q-mesh): 36 min on 60 vCPUs (Intel Xeon).", "Together these used 36 vCPU-hours."]}}